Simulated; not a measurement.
{"formula": "Nd2Mn3Cu9As7", "space_group": "P-6", "property": "relaxed structure and formation energy", "method": {"name": "r²SCAN", "program": "our DFT code", "known_error": "On magnetic metals in our tests, it missed measured formation enthalpies by 0.08 eV per atom and volumes by 2% on average. Its competing phases and elements may have used any of our builds. Put on one zero, their energies agreed within 0.13 meV per atom in nine of ten, but about one magnetic run in fifty ended in another state."}, "notes": ["A learned potential took the relaxation's first steps, and DFT finished it. No distortion of lower symmetry was looked for, except any that an order of spins or orbitals brings, so the crystal may be unstable against one.", "The hull is built from a list of measured and predicted phases of these elements, in the same method. Most of those were relaxed by a learned potential and then loosely by DFT, which in a few left the potential's cell as it was.", "The states at the Fermi level are averaged over about 0.1 eV.", "A label such as Nd1 counts that element's sites, in the structure's order.", "Our list of phases has no other structure of this formula, so none was compared.", "Nd is calculated as trivalent, with its 4f electrons held in the core, so their moment and levels are left out. Its PAW file is pslibrary's, regenerated with an added f projector that was set by agreement with VASP.", "Holding 4f in the core leaves false steps in formation energy from one lanthanide to the next. The energy above the hull mostly cancels these steps. A frozen 4f shell overstates the lanthanides' contraction.", "r²SCAN can give a metal moments that are too large, or that the real one lacks, and can choose the wrong order."], "caution": "Some of these results are doubtful; see the notes after them.", "values": {"formation_energy_eV_per_atom": -0.46, "energy_above_hull_meV_per_atom": 32, "band_gap_eV": 0.0, "states_at_fermi_level_per_eV_per_atom": 0.08, "unenhanced_sommerfeld_coefficient_mJ_per_K2_per_mol_of_atoms": 0.2, "density_g_per_cm3": 7.65, "volume_Å3_per_atom": 16.02, "magnetic_order_without_4f_moments": "ferrimagnetic", "kind_of_order_is_decided_in_this_method": false, "net_moment_without_4f_moments_μB_per_formula_unit": 4.85, "dimensions_of_bonding": 3, "is_polar": false, "nearest_neighbours_Å": {"Cu–As": 2.44, "Mn–As": 2.6, "Nd–As": 3.03}, "neighbours": {"Nd1": "6 As at 3.03 Å and 9 Cu (6 at 3.30 and 3 at 3.39 Å) [NdAs₆ trigonal prism]", "Nd2": "6 As at 3.06 Å and 12 Cu (3 at 3.29, 6 at 3.32 and 3 at 3.42 Å) [NdAs₆ trigonal prism]", "Mn": "5 As (1 at 2.60, 2 at 2.74 and 2 at 2.79 Å), 7 Cu at 2.78 to 3.03 Å and 2 Mn at 3.27 Å", "Cu1": "4 As (2 at 2.48 and 2 at 2.51 Å), 4 Cu (2 at 2.72 and 2 at 2.93 Å), 1 Mn at 2.78 Å and 3 Nd (2 at 3.32 and 1 at 3.39 Å) [CuAs₄ tetrahedron, angles 106 to 114°]", "Cu2": "4 As (1 at 2.47, 2 at 2.49 and 1 at 2.50 Å), 3 Cu (1 at 2.65 and 2 at 2.93 Å), 2 Mn at 3.03 Å and 3 Nd (2 at 3.30 and 1 at 3.42 Å) [CuAs₄ tetrahedron, angles 106 to 114°]", "Cu3": "4 As (1 at 2.44, 1 at 2.47 and 2 at 2.52 Å), 3 Cu (1 at 2.65 and 2 at 2.72 Å), 4 Mn (2 at 2.95 and 2 at 3.00 Å) and 1 Nd at 3.29 Å [CuAs₄ tetrahedron, angles 97 to 114°]", "As1": "3 Cu at 2.44 Å and 6 Mn at 2.74 Å [AsCu₃Mn₆ tricapped trigonal prism]", "As2": "6 Cu (2 at 2.49, 2 at 2.51 and 2 at 2.52 Å), 1 Mn at 2.60 Å and 2 Nd at 3.06 Å", "As3": "5 Cu (2 at 2.47, 2 at 2.48 and 1 at 2.50 Å), 2 Mn at 2.79 Å and 2 Nd at 3.03 Å"}, "shortest_distances_of_other_pairs_Å": {"Nd–Mn": 3.83, "Nd–Nd": 3.97}, "lowest_mixture_of_other_formulas": [{"formula": "NdCuAs2", "space_group": "Pnma", "share_of_atoms": 0.381, "formation_energy_eV_per_atom": -0.956, "structure_is_by_analogy": true}, {"formula": "Cu", "share_of_atoms": 0.333}, {"formula": "MnAs", "space_group": "P6_3/mmc", "share_of_atoms": 0.286, "formation_energy_eV_per_atom": -0.446, "structure_is_from": "the Materials Project"}], "energy_above_that_mixture_meV_per_atom": 32}, "measured": ["Measured at 173 K: a = 9.913 Å and c = 3.961 Å (Stoyko et al., Inorganic Chemistry, 2013; COD 4333634). The relaxed volume is 0.2% smaller. In the measured cell, the relaxed fractional coordinates put every atom within 0.05 Å of its measured place.", "Measured: volume 16.05 Å³/atom (173 K, diffraction)."], "structure": {"cell": {"a": 9.888, "c": 3.972}, "sites": [["Nd", "1a", 0, 0, 0], ["Nd", "1d", "1/3", "2/3", 0.5], ["Mn", "3j", 0.4465, 0.211, 0], ["Cu", "3j", 0.0889, 0.7104, 0], ["Cu", "3k", 0.0407, 0.2849, 0.5], ["Cu", "3k", 0.504, 0.4544, 0.5], ["As", "1f", "2/3", "1/3", 0.5], ["As", "3j", 0.0812, 0.4523, 0], ["As", "3k", 0.2484, 0.2112, 0.5]], "relaxed_in": "r²SCAN", "before_relaxation": {"source": "a measured one from the Crystallography Open Database", "space_group": "P-6", "cell": {"a": 9.913, "c": 3.961}, "sites": [["Nd", "1a", 0, 0, 0], ["Nd", "1d", "1/3", "2/3", 0.5], ["Mn", "3j", 0.4464, 0.2105, 0], ["Cu", "3j", 0.0919, 0.7158, 0], ["Cu", "3k", 0.0435, 0.286, 0.5], ["Cu", "3k", 0.5029, 0.4532, 0.5], ["As", "1f", "2/3", "1/3", 0.5], ["As", "3j", 0.0829, 0.4569, 0], ["As", "3k", 0.2471, 0.2087, 0.5]]}}, "notes_on_the_results": {"notes": ["Through its 6 As, Nd1 shares faces with 2 Nd, edges with 3 Mn and 9 Cu, and corners with 6 Mn and 12 Cu. Through its 6 As, Nd2 shares faces with 2 Nd, edges with 12 Cu, and corners with 6 Mn and 12 Cu. Through its 5 As, Mn shares edges with 1 Nd, 4 Mn and 7 Cu, and corners with 4 Nd, 4 Mn (Mn–As–Mn 140°) and 8 Cu. Through its 4 As, Cu1 shares edges with 3 Nd, 1 Mn and 4 Cu, and corners with 2 Nd, 4 Mn and 10 Cu (Cu–As–Cu 106 to 133°). Through its 4 As, Cu2 shares edges with 3 Nd, 2 Mn and 3 Cu, and corners with 2 Nd, 2 Mn and 12 Cu (Cu–As–Cu 106 to 145°). Through its 4 As, Cu3 shares edges with 1 Nd, 4 Mn and 3 Cu, and corners with 4 Nd, 2 Mn and 10 Cu (Cu–As–Cu 104 to 145°).", "The formation energy is relative to double hcp Nd, antiferromagnetic δ-Mn (lower in r²SCAN than its usual form), fcc Cu and black As (not its usual form).", "The relaxed crystal is itself among the listed phases, one from the Materials Project, and the Materials Project or the COD lists a sample in its space group.", "The magnetic order is undecided, since the lowest states are too close to rank with confidence.", "A non-collinear magnetic order, of which none was calculated, is likely to be lower.", "In its magnetic order, a distortion shifts atoms by up to 0.03 Å, which is averaged out in the structure that is given.", "It has no gap, as the valence and conduction bands overlap, by at least 0.62 eV."]}, "run_times": {"relaxation_and_ground_state": ["The learned potential PET-OMat, first guess at the structure, which DFT may not use (21 atoms): 10 s on 4 vCPUs (AMD EPYC).", "Our DFT code, r²SCAN single point, 9 runs (spin-polarised): from 60 s (21 atoms, 160 k-points, light settings) to 9.3 min (42 atoms, 80 k-points, light settings) on 4 vCPUs, summing to 37 min.", "Our DFT code, r²SCAN single point, 2 runs (42 atoms, spin-polarised): 4 s (80 k-points, light settings) and 9 s (234 k-points) on one H100 GPU.", "Our DFT code, r²SCAN single point, 2 runs (spin-polarised): 84 s (42 atoms, 80 k-points, light settings) and 5.8 min (21 atoms, 468 k-points) on 16 vCPUs.", "Our DFT code, r²SCAN relaxation, 3 runs (spin-polarised, 5 steps): from 71 s to 4.9 min (both of those: 21 atoms, 160 k-points) on 16 vCPUs (AMD EPYC), summing to 8.8 min.", "Our DFT code, r²SCAN single point with band energies, 2 runs (21 atoms, 468 k-points, spin-polarised): 4.9 min (bands at 211 k-points) and 7.4 min (bands at 20 k-points) on 16 vCPUs (Intel Xeon).", "Our DFT code, r²SCAN single point with band energies (21 atoms, 468 k-points, bands at 25 k-points, spin-polarised): 9 s on one H100 GPU.", "Together these used 10 vCPU-hours and 22 s of an H100."]}}